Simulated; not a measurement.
{"formula": "SrAg2GeSe2S2", "space_group": "C2", "property": "phonon spectrum", "method": {"name": "harmonic phonons by finite displacements in r²SCAN", "program": "The DFT code for the forces and phonopy 4.13 for the dynamical matrices, with our own scripts for the force constants, their interpolation and the sums", "known_error": "In our tests of r²SCAN on insulators without moments, the highest optical frequency at Γ, without any longitudinal shift, was typically 1.3% from the measured one (91 crystals) and the entropy at 298 K 1.2% (62), with nine in ten within about 6 and 4%, but one soft polar mode was 30% too low. Those tests had phonopy's usual interpolation, and not this one, which hasn't been tested against measurement. It's least sure for the softest sound waves, which it can make too stiff or too soft, and so for the displacements, above all in layers, chains or molecules."}, "notes": ["The force constants are from frozen waves at 6 distinct wavevectors, on a superlattice that is at least 12 Å across.", "The LO–TO splitting is from Born charges and ε∞ found by perturbation theory with r²SCAN.", "The optical frequencies at Γ are without the shift of the longitudinal modes.", "The sums over the modes are given whether or not the crystal survives to each temperature, and leave out anharmonicity and thermal expansion.", "An instability between the calculated wavevectors could be missed, as could a weak one to a uniform strain.", "The Debye temperature is that of a Debye spectrum with the same mean frequency, and can lie far from the usual one, which rests on the sound waves.", "Wavevectors q are in the reciprocal axes of the conventional cell.", "The remaining notes are on the crystal's structure and ground state.", "r²SCAN puts Cu's and Ag's filled d levels too high, so such a compound's gap is typically 0.6 to 1.1 eV too narrow, and can close."], "structure": {"cell": {"a": 9.844, "b": 7.836, "c": 6.949, "beta": 133.79}, "sites": [["Ag", "2a", 0, 0, 0], ["Ag", "2a", 0, 0.3831, 0], ["Sr", "2b", 0, 0.6767, 0.5], ["Ge", "2b", 0, 0.1652, 0.5], ["Se", "4c", 0.1954, 0.3387, 0.885], ["S", "4c", 0.1822, 0.0056, 0.4912]], "relaxed_in": "r²SCAN", "starting_structure": "a calculated one from the Open Quantum Materials Database"}, "values": {"has_imaginary_modes": false, "highest_frequency_cm-1": 401, "optical_frequencies_at_gamma_cm-1": [38, 49, 51, 57, 62, 75, 87, 102, 110, 125, 126, 156, 156, 184, 201, 210, 242, 244, 278, 364, 382], "highest_longitudinal_frequency_at_gamma_cm-1": 401, "frequencies_at_zone_boundary_cm-1": {"q = (1, 0, 0)": [28, 31, 38, 52, 58, 67, 77, 78, 80, 83, 106, 111, 114, 123, 140, 157, 186, 204, 215, 242, 256, 291, 374, 385], "q = (1, 0, 1/2)": [28, 34, 40, 45, 47, 52, 59, 77, 79, 95, 98, 102, 117, 127, 138, 175, 186, 199, 214, 240, 249, 280, 373, 383], "q = (1/2, 1/2, 0)": [30, 39, 45, 49, 53, 59, 64, 67, 81, 90, 100, 106, 120, 133, 148, 156, 186, 200, 215, 236, 257, 283, 367, 386], "q = (1/2, 1/2, 1/2)": [32, 36, 48, 49, 55, 59, 67, 77, 79, 83, 102, 102, 114, 129, 134, 177, 182, 200, 217, 237, 254, 285, 368, 385], "q = (0, 0, 1/2)": [33, 39, 41, 49, 54, 60, 72, 83, 83, 87, 92, 112, 115, 121, 134, 178, 181, 199, 214, 234, 256, 292, 368, 380]}, "dispersion_cm-1": {"(ζ, 0, 0)": {"ζ = 0": [0, 0, 0, 41, 49, 51, 57, 62, 87, 96, 106, 110, 125, 131, 156, 157, 184, 203, 210, 244, 252, 283, 364, 391], "ζ = 1/4*": [22, 22, 35, 41, 46, 54, 59, 62, 85, 92, 100, 114, 124, 132, 154, 157, 184, 200, 213, 240, 256, 283, 364, 390], "ζ = 1/2*": [32, 36, 40, 46, 55, 60, 61, 72, 78, 91, 93, 113, 125, 132, 148, 154, 183, 200, 216, 237, 259, 284, 367, 387], "ζ = 3/4*": [31, 33, 40, 53, 55, 66, 70, 77, 80, 85, 101, 113, 122, 126, 140, 156, 185, 202, 217, 239, 258, 288, 371, 385], "ζ = 1": [28, 31, 38, 52, 58, 67, 77, 78, 80, 83, 106, 111, 114, 123, 140, 157, 186, 204, 215, 242, 256, 291, 374, 385]}, "(0, ζ, 0)": {"ζ = 0": [0, 0, 0, 38, 50, 51, 57, 62, 75, 87, 102, 121, 126, 130, 156, 156, 196, 201, 214, 242, 251, 278, 377, 382], "ζ = 1/4*": [18, 21, 30, 38, 49, 55, 57, 64, 80, 87, 102, 110, 126, 134, 152, 156, 196, 201, 214, 243, 251, 279, 376, 382], "ζ = 1/2*": [27, 33, 36, 43, 52, 59, 62, 80, 84, 90, 97, 101, 123, 131, 145, 155, 193, 202, 214, 243, 253, 283, 374, 383], "ζ = 3/4*": [28, 33, 36, 51, 57, 64, 68, 83, 83, 88, 103, 104, 121, 122, 140, 156, 188, 203, 215, 242, 255, 288, 374, 385], "ζ = 1": [28, 31, 38, 52, 58, 67, 77, 78, 80, 83, 106, 111, 114, 123, 140, 157, 186, 204, 215, 242, 256, 291, 374, 385]}, "(0, 0, ζ)": {"ζ = 0": [0, 0, 0, 40, 49, 51, 58, 62, 80, 88, 110, 113, 125, 128, 156, 156, 184, 201, 210, 244, 257, 292, 364, 382], "ζ = 1/8*": [15, 17, 31, 42, 50, 52, 58, 63, 82, 86, 103, 114, 123, 129, 145, 165, 184, 201, 211, 243, 257, 292, 364, 382], "ζ = 1/4*": [27, 31, 43, 48, 51, 60, 61, 69, 82, 86, 94, 112, 121, 130, 135, 172, 183, 200, 212, 242, 254, 292, 366, 381], "ζ = 3/8*": [35, 38, 40, 49, 52, 61, 70, 80, 83, 85, 92, 110, 118, 124, 134, 178, 181, 200, 213, 238, 255, 292, 368, 380], "ζ = 1/2": [33, 39, 41, 49, 54, 60, 72, 83, 83, 87, 92, 112, 115, 121, 134, 178, 181, 199, 214, 234, 256, 292, 368, 380]}}, "density_of_states": {"bin_width_cm-1": 20, "percent_of_modes": [0, 9, 14, 10, 11, 8, 8, 3, 3, 6, 7, 3, 5, 0, 4, 0, 0, 0, 4, 4]}, "mean_frequency_cm-1": 144, "mean_frequency_by_element_cm-1": {"Ag": 73, "Sr": 82, "Ge": 206, "Se": 139, "S": 221}, "debye_temperature_of_the_mean_frequency_K": 277, "widest_gap_cm-1": 72, "branch_groups": [{"branches": 19, "range_cm-1": [0, 221], "kinetic_energy_percent": {"Ag": 31, "Se": 27, "S": 19, "Sr": 16}}, {"branches": 2, "range_cm-1": [232, 261], "kinetic_energy_percent": {"S": 48, "Se": 27, "Ge": 17}}, {"branches": 1, "range_cm-1": [278, 292], "kinetic_energy_percent": {"Ge": 56, "Se": 36}}, {"branches": 2, "range_cm-1": [364, 401], "kinetic_energy_percent": {"S": 71, "Ge": 28}}], "zero_point_energy_meV_per_atom": 26.9, "vibrational_free_energy_meV_per_atom": {"50 K": 25, "100 K": 19, "200 K": -8, "298 K": -45, "600 K": -203, "1000 K": -471}, "vibrational_entropy_J_per_K_mol_atoms": {"50 K": 8.0, "100 K": 17.9, "200 K": 31.8, "298 K": 41.0, "600 K": 57.9, "1000 K": 70.5}, "isochoric_heat_capacity_J_per_K_mol_atoms": {"50 K": 11.0, "100 K": 17.5, "200 K": 22.2, "298 K": 23.6, "600 K": 24.6, "1000 K": 24.8}, "isochoric_specific_heat_at_298_K_J_per_g_K": 0.315, "mean_on_site_force_constant_N_per_m": {"Ag": 52, "Sr": 40, "Ge": 238, "Se": 114, "S": 113}, "rms_displacement_along_one_axis_at_298_K_Å": {"Ag": 0.174, "Sr": 0.145, "Ge": 0.104, "Se": 0.118, "S": 0.124}, "rms_displacement_along_one_axis_at_0_K_Å": {"Ag": 0.055, "Sr": 0.053, "Ge": 0.042, "Se": 0.046, "S": 0.057}, "rms_displacement_by_axis_at_298_K_Å": {"Ag": {"a": 0.146, "b": 0.194, "c": 0.14}, "Sr": {"a": 0.18, "b": 0.114, "c": 0.163}, "Ge": {"a": 0.104, "b": 0.106, "c": 0.097}, "Se": {"a": 0.12, "b": 0.126, "c": 0.111}, "S": {"a": 0.121, "b": 0.13, "c": 0.117}}}, "ground_state": {"method": "r²SCAN", "program": "dft", "energy_above_hull_meV_per_atom": 8, "magnetic_order": "none"}, "notes_on_the_results": {"notes": ["For the interpolation, each force constant, apart from the dipoles' part, which is summed by Ewald's method, is shared among its pair's periodic images, with weights that fall as the seventh power of their distance, and the shares are then adjusted to meet Born and Huang's conditions of rotational invariance and zero stress. That leaves the modes at the superlattice's own wavevectors as they were calculated.", "The zone's boundary is listed only where a wave doubles the cell. The softest mode there has 84% of its kinetic energy on Ag and 11% on Sr. Ag moves furthest.", "The dispersion's lines are in the reciprocal axes of the conventional cell, and run from Γ up to the wave that doubles the primitive cell. A point with * is interpolated, which is least sure for the lowest branches, and can make a real mode imaginary, or an imaginary one real. At ζ = 0 the longitudinal modes have their shift for that direction."]}, "run_times": {"this_property": ["r²SCAN single point (8 atoms, 288 k-points): 43 s on 4 vCPUs (Intel Xeon).", "r²SCAN single point, 116 runs: from 13 s (8 atoms, 288 k-points) to 2.0 min (16 atoms, 144 k-points) on 16 vCPUs, summing to 59 min.", "r²SCAN DFPT permittivity and Born charges with their ground state (8 atoms, 192 k-points, 9×9×9 k-mesh for the density and further k-points of its own for the field's response): 3.4 min on 16 vCPUs (AMD EPYC).", "phonopy, phonon spectrum and thermal properties from given force constants (8 atoms): 3 s on 4 vCPUs (AMD EPYC).", "phonopy, phonon spectrum and thermal properties from given force constants (8 atoms): 7 s on 1 vCPU (Intel Xeon).", "phonopy, phonon density of states from given force constants (8 atoms): 3 s on 1 vCPU (Intel Xeon).", "phonopy, phonon dispersion from given force constants (8 atoms): 1 s on 1 vCPU (Intel Xeon).", "Together these used 17 vCPU-hours."]}}